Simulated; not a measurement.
{"formula": "La6Ge2Te3S", "space_group": "C2/m", "property": "optical response and colour of a metal", "method": {"name": "r²SCAN+rVV10", "program": "dft", "known_error": "In our tests on 21 metals, its reflectance near 633 nm missed the measured one by 4 percentage points in the median, but by 19 to 28 in copper, TiN and AuAl₂, and in an earlier test by 38 in VN."}, "notes": ["The spectrum is that of independent particles, without local fields or spin–orbit coupling. The free electrons' damping isn't calculated, but taken as 0.1 eV. The transitions between bands are smeared by 0.1 eV, and their lifetimes, which would smooth peaks and dips, are left out.", "A reflectance is a flat surface's at normal incidence, and the colour is that of its mirror reflection in daylight. They and ε are means over polarisations. The film is free-standing and has that mean ε, and the sunlight is AM1.5G. The sphere is far smaller than the wavelength, and a value for a range is a mean over photon energy.", "r²SCAN+rVV10 misplaces the f levels of La, so the transitions from or to them are unreliable.", "The lowest plasmon is taken as the first energy at which ε₁ rises through zero with an ε₂ under 2, or under 5 if that zero is sharp. The strongest peak of energy loss can lie far higher. Over 8 eV ε₁ often grazes zero, so the plasmon can be many eV wide, and another zero could have counted. Its energy hasn't been tested against measurement."], "values": {"unscreened_plasma_energy_of_free_electrons_eV": 3.11, "least_unscreened_plasma_energy_over_polarisations_eV": 2.74, "polarisation_of_plasmon_and_onset": "in the direction in which the crystal conducts best", "lowest_plasmon_eV": 13.47, "interband_onset_eV": null, "reflectance_percent": {"450 nm": 30, "550 nm": 29, "633 nm": 28, "650 nm": 29}, "permittivity_at_633_nm": {"ε1": 5.2, "ε2": 6.6}, "interband_ε2": {"0.5 eV": 6.6, "0.75 eV": 3.5, "1 eV": 3.4, "1.25 eV": 7.4, "1.5 eV": 8.9, "2 eV": 6.4, "3 eV": 7.5, "5 eV": 8.8}, "colour_CIELAB": {"L*": 61, "a*": -1, "b*": -2, "C*": 2}, "sunlight_absorbed_by_an_opaque_piece_percent": 66, "daylight_through_a_10_nm_film_percent": 51, "width_of_hyperbolic_range_eV": 0.0, "absorption_of_a_small_sphere_in_water_um2_per_um3": {"400 to 700 nm": 14, "700 to 1350 nm": 8.2}, "mean_interband_ε2_from_800_to_2500_nm": 5.6}, "structure": {"cell": {"a": 19.582, "b": 4.431, "c": 8.992, "beta": 104.97}, "sites": [["La", "4i", 0.1609, 0, 0.5973], ["La", "4i", 0.1723, 0, 0.0686], ["La", "4i", 0.4936, 0, 0.2651], ["Ge", "4i", 0.3357, 0, 0.1716], ["Te", "2a", 0, 0, 0], ["Te", "4i", 0.3338, 0, 0.6665], ["S", "2c", 0, 0, 0.5]], "relaxed_in": "r²SCAN+rVV10", "starting_structure": "a calculated one from the Alexandria database"}, "ground_state": {"method": "r²SCAN+rVV10", "program": "dft", "energy_above_hull_meV_per_atom": 17, "magnetic_order": "none"}, "notes_on_the_results": {"notes": ["The free electrons' plasma energy is 3.11 eV (3.3 along b, 3.2 at 44° from a and 2.7 at 29° from c). The plasmon is given for light polarised in the direction in which the crystal conducts best. That polarisation's ε₁ first rises through zero at 0.92 eV, but with an ε₂ of 3.9 that is too damped to count as a plasmon. With such a loss a zero counts only if its width is under a fifth of its energy, and this one's width is 0.20 eV, which depends on the assumed damping. The lowest zero that is sharp, or has little loss, is the plasmon at 13.47 eV.", "Up to 8 eV, the mean ε₂ of the transitions between bands has local peaks of 9.0 at 1.5 eV, 7.6 at 3.0 eV and 9.3 at 4.6 eV. For light polarised in the direction in which the crystal conducts best, the ε₂ of the transitions between bands is already over 1 at 0.3 eV, the lowest energy that is looked at, so no onset is given. A clear window, in which it stays under 1 just above the plasmon, is looked for only where the plasmon lies under 5 eV.", "At 633 nm, depending on the polarisation, the reflectance runs from 25 to 33%, a contrast of 8 points.", "Between 0.5 and 5 eV, a small sphere of it in water absorbs with its most prominent peak at 0.87 eV, where its cross-section for each volume is 19 μm² per μm³ and ε is −3.4 + 3.6i for the polarisation that absorbs most. By 5 eV that cross-section has risen further, to 43. The sphere's plasmon needs ε₁ near −3.5 and a small ε₂.", "From 5.20 eV to 6.50 eV, ε₁ is negative for one polarisation and positive for another, and that is the widest of several such stretches. But to count as hyperbolic it has to be larger in size than ε₂ in both, and no such range is 0.05 eV wide. Within that stretch it comes nearest at 6.18 eV, where ε is −0.73 + 7.3i at 51° from a and 0.67 + 6.9i at 36° from c."]}, "run_times": {"this_property": ["r²SCAN+rVV10 single point with independent-particle optics (12 atoms, 160 k-points, 80-point k-mesh for the optics, 248 bands, k·p interpolation between the k-points): 1.7 min on 16 vCPUs (AMD EPYC)."]}}